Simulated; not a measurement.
{"formula": "C15H17CuN5O", "space_group": "P2_1", "property": "Bader charges", "method": {"name": "r²SCAN+rVV10, with Bader's analysis of the density", "program": "our DFT code", "known_error": "In our tests on over 100 crystals, our DFT code's and VASP's mean charges of an element differed by 0.01 e in the median, and by about 0.3 e at most, in perchlorates, where our DFT code's match a calculation with all the electrons."}, "notes": ["Sites are numbered by element in the order of the structure's list, and are given only where an element's atoms differ by 0.05 e or more.", "A Bader charge is not an oxidation state: in a salt it's usually smaller, and in an alloy it also counts how the atoms share the space.", "Our own script averages the atoms' charges, and gives any maximum of the density on a bond between two like atoms of a non-metal or metalloid to those atoms.", "The remaining notes are on the crystal's structure and ground state.", "r²SCAN makes azides too stable beside N₂. So an azide can seem stable though the real one would release energy by giving off N₂.", "r²SCAN binds monovalent Cu in oxides too weakly against divalent Cu and the metal, by about 0.1 eV for each Cu atom in our test against measurement. So it makes Cu₂O unstable against CuO and Cu, though the real one is stable.", "Without a U, the gap in r²SCAN+rVV10 of a compound with moments on an open d shell can be several times too narrow.", "r²SCAN+rVV10 can choose the wrong magnetic order, or give one to a crystal that really has none."], "caution": "The crystal's structure or ground state is in some doubt; see the notes after the results.", "structure": {"cell": {"a": 7.95, "b": 6.79, "c": 13.326, "beta": 104.56}, "sites": [["Cu", "2a", 0.0817, -0.0028, 0.3428], ["C", "2a", 0.0472, 0.3439, 0.2204], ["C", "2a", 0.1515, 0.3981, 0.3286], ["C", "2a", 0.148, 0.9731, 0.0404], ["C", "2a", 0.2004, 0.6342, 0.8226], ["C", "2a", 0.2344, 0.299, 0.7555], ["C", "2a", 0.2238, 0.8149, 0.0991], ["C", "2a", 0.2543, 0.127, 0.0221], ["C", "2a", 0.3053, 0.4659, 0.8167], ["C", "2a", 0.3164, 0.2604, 0.4906], ["C", "2a", 0.3464, 0.1351, 0.7516], ["C", "2a", 0.4005, 0.1832, 0.3342], ["C", "2a", 0.4046, 0.8073, 0.1423], ["C", "2a", 0.4311, 0.1258, 0.066], ["C", "2a", 0.4874, 0.4686, 0.8703], ["C", "2a", 0.4814, 0.6407, 0.2004], ["O", "2a", 0.0752, 0.2815, 0.7032], ["N", "2a", 0.0406, 0.6588, 0.7715], ["N", "2a", 0.1124, 0.6345, 0.5584], ["N", "2a", 0.1673, 0.7345, 0.5036], ["N", "2a", 0.2315, 0.8332, 0.4494], ["N", "2a", 0.2527, 0.2258, 0.3786], ["H", "2a", 0.0451, 0.9616, 0.8108], ["H", "2a", 0.0086, 0.9793, 0.009], ["H", "2a", 0.0624, 0.4379, 0.3755], ["H", "2a", 0.1317, 0.3231, 0.1676], ["H", "2a", 0.1449, 0.6937, 0.1147], ["H", "2a", 0.2068, 0.2768, 0.5251], ["H", "2a", 0.198, 0.2498, 0.9729], ["H", "2a", 0.2606, 0.7554, 0.8726], ["H", "2a", 0.2368, 0.5247, 0.328], ["H", "2a", 0.2877, 0.0091, 0.7057], ["H", "2a", 0.3564, 0.1699, 0.2503], ["H", "2a", 0.3962, 0.1363, 0.5257], ["H", "2a", 0.3956, 0.3943, 0.5037], ["H", "2a", 0.3985, 0.5162, 0.2057], ["H", "2a", 0.4595, 0.044, 0.3653], ["H", "2a", 0.4986, 0.3, 0.3545], ["H", "2a", 0.4942, 0.7501, 0.9496]], "relaxed_in": "r²SCAN+rVV10", "starting_structure": "a measured one from the Crystallography Open Database"}, "values": {"mean_charges_e": {"Cu": 1.12, "C": 0.16, "O": -1.19, "N": -0.61, "H": 0.05}, "charges_of_unlike_sites_e": {"C1": 0.35, "C2": 0.31, "C3": -0.04, "C4": 0.66, "C5": 0.79, "C6": -0.05, "C7": -0.06, "C8": -0.02, "C9": 0.3, "C10": -0.05, "C11": 0.29, "C12": -0.01, "C13": -0.05, "C14": -0.02, "C15": -0.05, "N1": -1.26, "N2": -0.17, "N3": -0.22, "N4": -0.33, "N5": -1.08, "H1": 0.05, "H2": 0.04, "H3": 0.07, "H4": 0.02, "H5": 0.04, "H6": 0.07, "H7": 0.05, "H8": 0.06, "H9": 0.04, "H10": 0.06, "H11": 0.04, "H12": 0.05, "H13": 0.02, "H14": 0.04, "H15": 0.06, "H16": 0.03, "H17": 0.05}, "mean_basin_volumes_Å3": {"Cu": 11.4, "C": 10.0, "O": 15.2, "N": 12.7, "H": 6.3}}, "ground_state": {"method": "r²SCAN+rVV10", "program": "our DFT code", "energy_above_hull_meV_per_atom": 235, "magnetic_order": "ferromagnetic", "kind_of_order_is_decided_in_this_method": false}, "notes_on_the_results": {"notes": ["The remaining notes are on the crystal's structure and ground state.", "Its volume ends 7% smaller than in the measured structure from which it began. The calculation leaves out thermal and zero-point expansion.", "The magnetic order is undecided, since the lowest states are too close to rank with confidence."]}, "run_times": {"this_property": ["Our DFT code, r²SCAN+rVV10 single point with Bader charges (78 atoms, 60 k-points, spin-polarised): 2.5 min on 16 vCPUs (AMD EPYC)."]}}